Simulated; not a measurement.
{"formula": "BeZnGe2As4", "space_group": "I-4", "property": "core-level shift in X-ray photoemission", "of": {"line": "Be 1s", "reference": "beryllium, in space group 194"}, "method": {"name": "r²SCAN without spin–orbit coupling, with a core electron taken out of one atom in a supercell of 64 atoms, and the valence electrons relaxed (ΔSCF). Our own script subtracts the reference crystal's result", "program": "VASP 6.6.1, with our DFT code and pydefect 0.10.1 for a charged supercell's images", "known_error": "In our tests on 31 lines of mostly covalent crystals with a gap and no oxygen or halogen, it missed the measured shifts by 0.3 eV on average, usually too high, and by about 0.9 in diamond, AlN and ZnS, while in ionic oxides most shifts were about 1 eV too high."}, "notes": ["The hole leaves the supercell charged. The screening part includes a correction of +0.15 eV for its periodic images, with the electrons' permittivity of 12.1 to 12.3 that our DFT code gives in r²SCAN.", "Counted from the valence band's top, as the known error's measurements of such crystals are too, a shift tells as much of that top as of the atom's charge. Counted from the Fermi level, as most spectra are, the line would lie higher by up to that top's real distance from the conduction band. The top is r²SCAN's, whose error differs between kinds of state, so a small shift between two crystals with unlike tops may be the functional's.", "A positive shift is a higher binding energy than the reference's. The initial-state part is from the level's depth in the ground state, and the screening part is positive where the hole is screened less well than in the reference. Satellites, vibrations and surfaces are left out.", "The level's depth is from the crystal's own cell, and the screening part from two runs of the supercell with the same settings, with the hole and without. There the hole's atom is a species of its own, and the others may have softer PAW files.", "The reference was calculated at its measured structure."], "structure": {"cell": {"a": 5.53, "c": 11.049}, "sites": [["Be", "2a", 0, 0, 0], ["Zn", "2c", 0, 0.5, 0.25], ["Ge", "2b", 0, 0, 0.5], ["Ge", "2d", 0, 0.5, 0.75], ["As", "8g", 0.2363, 0.2369, 0.12]], "relaxed_in": "r²SCAN", "starting_structure": "a calculated one from the Open Quantum Materials Database"}, "values": {"binding_energy_from_the_valence_band_top_eV": 111.86, "binding_energy_shift_eV": 0.06, "initial_state_part_eV": 0.11, "screening_part_eV": -0.05, "counted_from": "the valence band's top", "reference_counted_from": "the Fermi level"}, "ground_state": {"method": "r²SCAN", "program": "our DFT code", "energy_above_hull_meV_per_atom": 9, "magnetic_order": "none"}, "notes_on_the_results": {"notes": ["The remaining notes are on the crystal's structure and ground state.", "At its size, the gap in r²SCAN is typically 20 to 40% too narrow, by our tests, and can be under half the real one."]}, "run_times": {"this_property": ["Our DFT code, r²SCAN DFPT permittivity and Born charges with their ground state (8 atoms, 200 k-points, 10×10×10 k-mesh for the density and further k-points of its own for the field's response): 89 s on 16 vCPUs (AMD EPYC).", "pydefect, image-charge correction: 1 s on 4 vCPUs (Intel Xeon).", "Its runs, timed or not, include those on its reference."]}}